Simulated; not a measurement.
{"formula": "FeCrTeO6", "space_group": "P4_2nm", "property": "magnetic ground state among collinear orders", "method": {"name": "r²SCAN+U (U = 2.5 eV on Fe and 1 eV on Cr)", "program": "dft", "known_error": "On oxides and halides with a U in our tests, it told rightly whether a magnet has a net moment or is an antiferromagnet in 158 of 184, missed measured ordered moments by 0.3 μB on average, and gave an order to 10 of 11 that really have none. Its competing phases and elements may have used one too. Put on one zero, their energies agreed within 0.13 meV per atom in nine of ten, but about one magnetic run in fifty ended in another state."}, "notes": ["The moments are spins alone, and a site's is that within a sphere whose radius is about 0.4 of its atom's shortest bond.", "A label such as O1 counts that element's sites, in the structure's order.", "The values with spin–orbit coupling rest on a further run, with no atom moved and the spins started along c. All the others leave it out.", "In our tests on oxides, the gap in r²SCAN with a U missed measured ones by 0.5 eV on average, and was about as often too wide as too narrow."], "caution": "Some of these results are doubtful; see the notes after them.", "values": {"magnetic_order": "ferrimagnetic", "kind_of_order_is_decided_in_this_method": true, "net_moment_μB_per_formula_unit": 2.0, "magnetisation_T": 0.24, "site_moments_μB": {"Fe": 4.01, "Cr": -2.4, "O1": 0.09, "O2": 0.09, "O3": 0.08}, "with_spin_orbit": {"sizes_of_spin_moments_μB": {"Fe": 4.01, "Cr": 2.4}, "net_spin_moment_μB_per_formula_unit": 2.0}, "without_it_on_the_same_k_points": {"sizes_of_spin_moments_μB": {"Fe": 4.01, "Cr": 2.4}, "net_spin_moment_μB_per_formula_unit": 2.0}, "list_of_orders": [{"order": "the ground state's order (spins opposed in all of the Cr–Fe pairs at 3.00 Å, all at 3.60 Å and none of the Fe–Fe pairs at 4.59 Å)", "energy_meV_per_magnetic_atom": -43}, {"order": "spins opposed in all of the Cr–Fe pairs at 3.00 Å, half at 3.60 Å and all of the Fe–Fe pairs at 4.59 Å", "energy_meV_per_magnetic_atom": -36}, {"order": "spins opposed in none of the Cr–Fe pairs at 3.00 Å, all at 3.60 Å and none of the Fe–Fe pairs at 4.59 Å", "energy_meV_per_magnetic_atom": -35}, {"order": "parallel spins", "energy_meV_per_magnetic_atom": 0}]}, "structure": {"cell": {"a": 4.592, "c": 9.066}, "sites": [["Fe", "2a", 0, 0, 0], ["Cr", "2a", 0, 0, 0.3295], ["Te", "2a", 0, 0, 0.6645], ["O", "4c", 0.1942, 0.1942, 0.8248], ["O", "4c", 0.202, 0.202, 0.1652], ["O", "4c", 0.1902, 0.1902, 0.5011]], "relaxed_in": "r²SCAN+U (U = 2.5 eV on Fe and 1 eV on Cr)", "starting_structure": "a calculated one from the Materials Project"}, "ground_state": {"method": "r²SCAN+U", "program": "dft", "energy_above_hull_meV_per_atom": 2}, "notes_on_the_results": {"notes": ["By their coarse meshes of k-points, the list's energies can be several meV off.", "Spins are opposed in all of the Cr–Fe pairs at 2.99 Å and in all at 3.60 Å.", "This is the lowest state found from 15 collinear starts. The list's distances and energies, per Fe or Cr atom, are from rougher runs with fewer k-points, on the structure relaxed from parallel spins. With the two compared states relaxed and with the full k-points, this state lies 44 meV per Fe or Cr atom below parallel spins. The list leaves out further states, from −34 up."]}}